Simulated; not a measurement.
{"defect": "a dangling bond on Si, backed by three Si (a model of the Pb1 centre)", "passivant": "Sb in place of the Si", "place": "1.1 Å into the Si from interface 2, Si(001) under Si₄O₅N₂", "stack": "Si₄O₅N₂ on Si(001)", "series": ["one dangling bond's passivants (at H122, a dangling bond on Si, backed by three Si (a model of the Pb1 centre)) in a stack of Si₄O₅N₂ on Si(001), by the passivant", "Sb in place of the Si on the dangling bonds in a stack of Si₄O₅N₂ on Si(001)"], "model": "The clean cell has 236 atoms and is 11.5 × 11.5 Å in the plane. It repeats 18 Å of Si and 11 Å of amorphous Si₄O₅N₂, with no vacuum. In the plane the Si has r²SCAN's lattice constant (a = 5.444 Å). The film is one small, fully bonded network of about 2.4 g/cm³, which stands in for the glass. The channel's atoms with one, two and three bonds to O or N number 4, 4 and 1 at interface 1, and 4, 5 and 3 at interface 2. The cell is one of 48 networks that were annealed by switching bonds under a model of springs, with six H atoms on chosen sorts of site. The learned potential PET-MAD relaxed the lowest, and r²SCAN chose among eight for a low energy, a clean gap, a small field in the channel and a usual density. The cell was aged until 47 anneals and pushes with PET-MAD proposed nothing that r²SCAN put 0.01 eV lower. r²SCAN then relaxed its atoms and its period. A real interface has many local structures, and this is only one.", "method": "Plane-wave PAW DFT in our DFT code, with waves that fade out about a cutoff of 510 eV and end at 561, the one k-point (¼, ¼, ¼) and 0.01 eV of Gaussian smearing. The meta-GGA r²SCAN and the screened hybrid HSE06 each relaxed all the atoms, at a fixed lattice. The learned potential PET-MAD, which knows no charge, relaxed 11 starts of the bare defect and 16 with the passivant, and proposed their forms. Rough neutral single points, and then the relaxed states' orbitals, suggested which charges could be stable with the Fermi level between about -1.6 and 2.7 eV on HSE06's scale below. No charge past ±4 was tried, nor past ±2 in a cell that differs from the clean one only by an O atom or an added H. r²SCAN relaxed the likeliest forms, and any that were built by rule, with the charge +1, 0 or −1 when bare and +2, +1, 0, −1 or −2 with the passivant. HSE06 relaxed the lowest of them, and further starts. Each charge's lowest state was then solved again with a free spin and a search for lower electronic states. A charge counts only if it stays at the defect, and its periodic images are removed by this study's own solution of Komsa and Pasquarello's model for layered dielectrics. The single points are only of the charges that HSE06 holds. So small a cell can't show a shallow level. A layer's band edges are calculated apart, in the same functional on a k-mesh, and lined up by the potential at its inner atoms. They are the bulk material's, and lack a thin layer's confinement, though a monolayer's are those of the lone sheet. A crystal's have r²SCAN's shift from spin–orbit coupling, which nothing else has, and a glass's lie in the tails of its bands. No energy has vibrations or temperature.", "known_errors": "Against 10 measured activation energies of H₂'s reaction with dangling bonds and of the H's loss, with zero-point terms, HSE06 was 0.35 eV off on average (16% of their size). That missed our marks, but beat predicting no change between like cases. The others' mean misses were: HISS 0.36 eV (17%), r²SCAN 0.39 eV (18%). At the Si and Ge of a channel, its barriers counted from H₂ in the gas were on average 0.33 eV too low (21%), and its energies to free an H atom 0.48 eV too high (18%). Some of the measured barriers count from H₂ dissolved in the oxide, which could move that first error by 0.1 eV (6%) either way. Those are all in Si, SiGe, SiC or SiO₂, and no other material's, passivant's or step's energy was checked. r²SCAN's anharmonic X–H stretches were on average 2.6% from 12 measured ones, some of them on free surfaces. That failed our check, as it did no better between like cases than predicting no change. Against 10 measured levels of dangling bonds at Si and SiC under SiO₂, HSE06 was 0.58 eV off on average (28% of the gap). That failed our check, as it did no better between like cases than predicting no change. On Si its +1/0 levels were on average 0.31 eV too low (28%), and its 0/−1 levels 0.13 eV too high (12%). On SiC those of a C adatom over a second-layer C, which may not be the measured centre, were 2.01 eV too high (62%). Against 46 measured levels of main-group defects in bulk crystals, placed in the middle of such stacks' channels, HSE06 gave a value for 43, and was 0.13 eV off on average (7% of the gap). That missed our marks, but beat predicting no change between like cases. Against 24 measured levels of transition metals placed likewise, HSE06 was 0.18 eV off on average (13% of the gap). That passed our check. Against 9 measured levels in insulators, which are less surely assigned, HSE06 gave a value for 7, and was 0.54 eV off on average (8% of the insulator's calculated gap), mostly too low. That missed our marks, but beat predicting no change between like cases. Against 36 measured valence offsets at insulators, HSE06 was 0.73 eV off on average (36% of their size), mostly too low. That missed our marks, but beat predicting no change between like cases. HSE06's isotropic hyperfine couplings were a median of 22% from 9 measured ones. That missed our marks, but beat predicting no change between like cases. A 4×4 k-mesh moved r²SCAN's formation energies of seven defects by up to 0.03 eV (about 1%) in a stack on Si that is 12 Å wide, and a Si vacancy's by 0.18 eV (about 5%) in one of 11 Å. The search for forms had one round unless the method says two, and it can miss a lower one, above all in a glass. After one round, a harder search put some charge over 0.1 eV lower in r²SCAN in 18 of 70 random defects, by 0.55 eV on average (19% of those formation energies) and up to 1.3. After two, a third round did so in 8 of 50 others, by 0.47 eV on average (23% of those formation energies) and up to 1.0. A state with fewer than two unpaired electrons had our DFT code's light search for lower electronic states, and its standard one lowered none of 180 such states. In 139 defects, VASP's r²SCAN levels on the same structures differed by 0.02 eV on average (0.8% of the first layer's HSE06 gap). In 73 cases drawn at random, a wider search from another seed found a passivated form over 0.1 eV lower in r²SCAN for 21, by up to 3.44 eV (74% of its binding energy). In 69 cases, VASP's r²SCAN binding energy on the same structures differed by 0.03 eV on average (0.5%).", "notes": ["Where a charge has rebonded, that goes into its binding and reaction energies too.", "At a level outside the gap of Si, one of the two charges would in time give its carrier to those bands. It stays at the defect here, since this thin cell's gap is wider or its own atoms hold it.", "With the passivant: In HSE06's charge +2 every held start rebonded, so that the defect left the site at which it was made, or spread into the glass. A level to a charge that stayed includes that rearrangement, which needn't be undone when the carrier returns."], "conventions": "Edges, levels and orbitals count from each functional's own valence edge of Si, where that layer comes nearest to the bare defect. A built-in field makes that edge vary with depth, which moves any energy that changes the charge. A binding energy is what it takes to remove the passivant, and a reaction energy is negative where passivation gives energy off. A solid element has its r²SCAN structure, a dense k-mesh, and no spin unless it's Cr, Mn, Fe, Co or Ni. An energy at an edge or at mid-gap has the Fermi level there in Si, and each defect in its lowest held charge. Atoms keep their numbers in the clean stack, added ones follow those, and z runs across the layers. Each near atom is at its periodic image nearest the defect, so a bond may cross the cell's edge. An IAO charge is an atom's charge in our DFT code's intrinsic atomic orbitals.", "band_edges_eV": {"HSE06": {"Si": {"valence": 0.0, "conduction": 1.13}, "amorphous Si₄O₅N₂": {"valence": -2.21, "conduction": 3.79}}, "HISS": {"Si": {"valence": 0.0, "conduction": 1.41}, "amorphous Si₄O₅N₂": {"valence": -2.54, "conduction": 4.32}}, "TASK": {"Si": {"valence": 0.0, "conduction": 1.0}, "amorphous Si₄O₅N₂": {"valence": -2.13, "conduction": 4.49}}, "r²SCAN": {"Si": {"valence": 0.0, "conduction": 0.76}, "amorphous Si₄O₅N₂": {"valence": -1.8, "conduction": 3.23}}, "G₀W₀ from HSE06, in the bulk crystal, on HSE06's scale, with no like correction to the defect's levels": {"known_error": "G₀W₀'s edges aren't shown to be better than the hybrids'. It has no vertex terms or vibrations, its gap of Si is 1.41 eV, or 26% over the 1.12 measured at room temperature, and a start from r²SCAN made seven crystals' gaps 6 to 15% narrower.", "Si": {"valence": -0.55, "conduction": 0.86}}}, "reaction_energy_at_mid-gap_eV": {"exchanging atoms with rhombohedral Sb and Si": {"HSE06": -0.69, "HISS": -0.76, "r²SCAN": -0.65}}, "effect on the gap of Si": {"bare, it has a deep level in the gap; with the passivant, it is neutral across the gap": ["HSE06", "HISS", "TASK"], "bare, it is neutral across the gap; with the passivant, it is neutral across the gap": ["r²SCAN"]}, "lowest_held_charges_as_the_Fermi_level_rises_through_that_gap": {"bare": {"HSE06": ["+1", "0"], "HISS": ["+1", "0"], "TASK": ["0", "−1"], "r²SCAN": ["0"]}, "passivated": {"HSE06": ["0"], "HISS": ["0"], "TASK": ["0"], "r²SCAN": ["0"]}}, "charge_transition_levels_eV": {"bare": {"+1/0": {"HISS": 0.22, "TASK": -0.18}, "0/−1": {"HSE06": 1.13, "HISS": 1.47, "TASK": 0.98, "r²SCAN": 0.88}}, "passivated": {"+2/+1, which are never the lowest together in HSE06": {"r²SCAN": -0.11}, "+2/0": {"HSE06": -0.24, "HISS": -0.08, "TASK": -0.61, "r²SCAN": -0.46}, "+1/0, which are never the lowest together in HSE06": {"HSE06": -0.63, "HISS": -0.42, "TASK": -1.05, "r²SCAN": -0.82}}}, "agreement_of_the_functionals": {"all_give_the_reaction_with_the_elements_one_sign": true}, "bare_at_mid-gap_in_HSE06": [{"charge": "0", "net_spin_moment_mu_B": 1, "atoms": [{"atom": "Si2", "bonds_angstrom": {"Si10": 2.317, "Si11": 2.323, "Si3": 2.325}, "bond_angles_degrees": [105.4, 107.0, 115.4], "iao_charge": -0.07, "iao_charge_in_the_clean_stack": 0.04}], "largest_move_of_a_host_atom_angstrom": {"within 5 Å": 0.08}, "hirshfeld_spins": {"Si2": 0.56}, "hyperfine_couplings_MHz": [{"atom": "Si2", "isotope": "Si-29", "isotropic": -356.7, "principal_values": [-499.3, -286.6, -284.4]}, {"atom": "Si23", "isotope": "Si-29", "isotropic": -32.0, "principal_values": [-38.1, -30.1, -27.7]}, {"atom": "Si22", "isotope": "Si-29", "isotropic": -23.8, "principal_values": [-32.9, -19.4, -19.0]}, {"atom": "Si3", "isotope": "Si-29", "isotropic": -20.6, "principal_values": [-28.6, -17.8, -15.4]}], "localised_orbitals": [{"spin": "up", "filling": 1.0, "share_on_the_near_atoms": 0.67, "largest_shares": {"Si2": 0.33, "Si10": 0.06, "Si11": 0.05}}], "included_correction_for_periodic_images_eV": 0.0}], "passivated_in_HSE06": [{"charge": "+2", "net_spin_moment_mu_B": 0, "atoms": [{"atom": "Sb237", "bonds_angstrom": {"O233": 2.313, "Si10": 2.561, "Si11": 2.566}, "bond_angles_degrees": [91.9, 100.3, 102.3], "iao_charge": 0.55}], "new_bonds_angstrom": {"Si3–O221": 1.73, "Si10–Sb237": 2.56, "Si11–Sb237": 2.57, "O233–Sb237": 2.31}, "largest_move_of_a_host_atom_angstrom": {"within 5 Å": 1.24, "beyond": 0.55}, "localised_orbitals": [{"eV": 0.6, "spin": "both", "filling": 0.0, "share_on_the_near_atoms": 0.7, "largest_shares": {"Sb237": 0.35, "O233": 0.09}}], "included_correction_for_periodic_images_eV": 0.35}, {"charge": "+1", "net_spin_moment_mu_B": 1, "atoms": [{"atom": "Sb237", "bonds_angstrom": {"Si10": 2.518, "Si11": 2.545}, "bond_angles_degrees": [101.7]}], "new_bonds_angstrom": {"Si3–O221": 1.74, "Si10–Sb237": 2.52, "Si11–Sb237": 2.54}, "largest_move_of_a_host_atom_angstrom": {"within 5 Å": 1.25, "beyond": 0.5}, "hirshfeld_spins": {"Sb237": 0.59}, "hyperfine_couplings_MHz": [{"atom": "Sb237", "isotope": "Sb-121", "isotropic": -78.9, "principal_values": [-545.4, -534.6, 843.2]}, {"atom": "O233", "isotope": "O-17", "isotropic": -85.1, "principal_values": [-95.5, -79.9, -79.8]}, {"atom": "Si22", "isotope": "Si-29", "isotropic": -39.4, "principal_values": [-44.2, -37.9, -36.1]}, {"atom": "O121", "isotope": "O-17", "isotropic": -29.6, "principal_values": [-35.9, -26.6, -26.4]}], "localised_orbitals": [{"spin": "up", "filling": 1.0, "share_on_the_near_atoms": 0.75, "largest_shares": {"Sb237": 0.45}}, {"eV": 1.18, "spin": "down", "filling": 0.0, "share_on_the_near_atoms": 0.42, "largest_shares": {"Sb237": 0.21, "O233": 0.03}}], "included_correction_for_periodic_images_eV": 0.09}, {"charge": "0", "net_spin_moment_mu_B": 0, "atoms": [{"atom": "Sb237", "bonds_angstrom": {"Si3": 2.529, "Si10": 2.555, "Si11": 2.574}, "bond_angles_degrees": [94.6, 97.3, 101.4], "iao_charge": 0.07}], "new_bonds_angstrom": {"Si3–Sb237": 2.53, "Si10–Sb237": 2.55, "Si11–Sb237": 2.57}, "largest_move_of_a_host_atom_angstrom": {"beyond": 0.07}, "included_correction_for_periodic_images_eV": 0.0, "near_atoms_angstrom": {"Sb237": [0.0, 0.0, 0.0], "Si3": [2.53, -0.08, 0.01], "Si10": [-0.27, 1.83, 1.77], "Si11": [-0.28, -2.13, 1.42], "O233": [-2.8, -0.37, -0.52], "O232": [2.94, 0.8, -1.26], "O208": [0.22, -0.06, -3.34], "Si172": [-2.68, -0.62, -2.13], "O121": [3.08, -1.6, -0.04], "N133": [-1.59, -1.88, -2.54], "O214": [-2.23, 0.79, -2.81], "O120": [3.45, 0.44, 1.23], "Si4": [3.74, 0.49], "O195": [1.39, 2.2, -2.82], "Si23": [1.57, -2.07, 2.88], "O230": [1.2, 3.69, -0.31], "Si159": [-0.24, -1.58, -3.58]}}], "charges_tried_and_not_held_with_the_passivant": {"r²SCAN": {"−2": "an electron lay in the stack's own empty states, wholly or in part"}}, "run_times": ["r²SCAN relaxation in our DFT code, 10 runs (235 to 236 atoms): 60 to 140 s each on 16 vCPUs (AMD EPYC).", "search of the defect's forms with the learned potential PET-MAD, 2 runs (235 atoms): 201 to 253 s each on 16 vCPUs (AMD EPYC, Intel Xeon).", "r²SCAN single point with a search for lower states in our DFT code, 4 runs (235 to 236 atoms): 84 to 185 s each on 16 vCPUs (AMD EPYC).", "r²SCAN rough single points on the proposed forms in our DFT code, 3 runs (235 atoms): 51 to 96 s each on 16 vCPUs (AMD EPYC, Intel Xeon).", "HSE06 relaxation in our DFT code, 4 runs (235 to 236 atoms): 206 to 580 s each on 16 vCPUs (AMD EPYC).", "HSE06 single point with a search for lower states in our DFT code, 4 runs (235 to 236 atoms): 29 to 35 s each on one H200.", "HISS single point with a search for lower states in our DFT code, 4 runs (235 to 236 atoms): 45 to 52 s each on one H200.", "TASK single point with a search for lower states in our DFT code, 4 runs (235 to 236 atoms): 90 to 151 s each on 16 vCPUs (AMD EPYC).", "r²SCAN relaxation in our DFT code, 15 runs (235 to 236 atoms): 12 to 25 s each on one H100.", "r²SCAN single point with a search for lower states in our DFT code, 5 runs (235 atoms): 11 to 22 s each on one H100.", "HSE06 relaxation in our DFT code, 4 runs (235 atoms): 15 to 39 s each on one H100.", "HSE06 single point with a search for lower states in our DFT code, 3 runs (235 atoms): 31 to 48 s each on one H100.", "HISS single point with a search for lower states in our DFT code, 3 runs (235 atoms): 48 to 87 s each on one H100.", "TASK single point with a search for lower states in our DFT code, 3 runs (235 atoms): 14 to 21 s each on one H100."]}